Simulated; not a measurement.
{"material": "Pnma YF₃(010) on P4₂/mnm RuO₂(100)", "what": "A dielectric film's permittivity, and the inverse capacitance of its ideal interface, calculated in r²SCAN+rVV10", "check_against_measurements": "The interface capacitance from this method failed its check against measurements, so it is only an ideal, abrupt interface's and shouldn't be taken for a real device's. On six measured capacitors it did worse than guessing, being about 60 m²/F too low for two of amorphous Al₂O₃, for which sapphire stood in, and from 7 too low to 9 too high for the others. The permittivities were far better than guessing, but also missed the bars that were set beforehand: the static one through a few crystals with soft modes, and the electronic one narrowly.", "cell": {"method": "Both lattices are from r²SCAN+rVV10 in VASP, and the electrode is strained to fit the film. This is the pair's smallest fit, whose faces needn't be those that would grow. The learned potential PET-MAD, with D3's dispersion, relaxed 32 placings and chose the endings and how the two lie. r²SCAN+rVV10 in our DFT code then relaxed the stack to 0.01 eV/Å, within any symmetry that it nearly had, and with the electrode's last 3 Å held where that potential left it. The DFT runs have no spin. It wasn't searched for unstable modes, and nothing tests whether the two would react.", "film": {"bulk_lattice_lengths_A": [6.37, 6.835, 4.34], "atoms": 64, "thickness_between_outer_atoms_A": 26.7, "plane_at_the_interface_before_relaxing": "2 F"}, "electrode": {"bulk_lattice_lengths_A": [4.469, 4.469, 3.11], "atoms": 36, "thickness_between_outer_atoms_A": 13.1, "plane_at_the_interface_before_relaxing": "2 O", "strain_in_the_plane": "+2.4% and −2.9%"}, "shortest_distance_across": "2.07 Å, from the electrode's Ru to the film's F"}, "definitions": "The permittivity is along the film's normal. For a film of thickness t, 1/C per area is t/(ε ε₀) plus this one interface's inverse capacitance, and a capacitor's other interface adds its own. t counts from where the film would begin if all its atoms had the density of its middle, and each Å by which that plane is moved into the film adds 11.29/ε m²/F. A negative value only means that the film acts thinner than t. The added oxide thickness is the same quantity in Å of SiO₂. The electrode's imperfect screening is included. A small part of that, the Fermi level's rise within its bands, was worked out from its levels outside the program. Here t counts from 0.30 Å above the electrode's highest atom. Our DFT code's own output counts t from the input's dielectric_boundary, midway between the two sides, and lacks that small part, so it prints another value.", "with_relaxed_ions": {"method": "r²SCAN+rVV10, on 6×4 k-points with 0.15 eV of Gaussian smearing. A charged sheet over the film draws in 3×10¹² electrons per cm², and the values come from a straight line through the potential's change in the film. The ions relax in its field, at 0 K, with the film free along its normal and in shear but clamped in its plane. Constant forces cancel those that the first relaxation left.", "program": "Our DFT code (PAW, 500 eV)", "known_error": "The permittivity was a median of 4% from measurements at room temperature, on 39 crystals, but four of the five measured above 30 came out 18 to 110% too high. The inverse capacitance failed its check, and in trials on about 40 stacks a thicker film, a tighter relaxation or an electrode's finer k-mesh moved it by up to 0.8 m²/F, but for one that then fell into another structure.", "errors_from_the_lines_bend_and_any_leak_alone": {"permittivity": 0.02, "inverse_capacitance_m2_per_F": 0.04}, "static_permittivity": 8.95, "inverse_interface_capacitance_m2_per_F": 1.0, "added_oxide_thickness_A": 0.4}, "with_frozen_ions": {"method": "r²SCAN+rVV10, on 6×4 k-points with 0.15 eV of Gaussian smearing. A charged sheet over the film draws in 3×10¹² electrons per cm², and the values come from a straight line through the potential's change in the film. The ions are frozen.", "program": "Our DFT code (PAW, 500 eV)", "known_error": "The permittivity was 5% too high on average, against 36 measured crystals. This inverse capacitance wasn't compared with measurements. A k-mesh twice as fine moved it by up to 0.3 m²/F on ten electrodes. VASP repeated it within 0.5 on five of the six stacks that had a value in both codes.", "errors_from_the_lines_bend_and_any_leak_alone": {"permittivity": 0.0005, "inverse_capacitance_m2_per_F": 0.01}, "electronic_permittivity": 2.59, "inverse_interface_capacitance_m2_per_F": 1.8, "added_oxide_thickness_A": 0.6}, "bulk_crystal": {"method": "The dielectric response of the film's bulk crystal in r²SCAN+rVV10, along the film's normal, at 0 K and in a fixed cell", "program": "our DFT code", "known_error": "Against measurements, the electronic value was 5% too high on average (41 crystals). The static one was a median of 5% off (43), but up to 60% too high where a mode is soft, and over three times too high in rutile.", "pressure_at_this_lattice_GPa": 0.1, "static_permittivity": 8.93, "electronic_permittivity": 2.59}, "structure": {"about": "As relaxed above. The first 64 atoms are the film's.", "cell_in_the_plane_A": [[4.34, 0.0], [0.0, 6.37]], "symbols": "F F Y Y F F F F F F Y Y F F F F F F Y Y F F F F F F Y Y F F F F F F Y Y F F F F F F Y Y F F F F F F Y Y F F F F F F Y Y F F F F O Ru O O Ru O O Ru O O Ru O O Ru O O Ru O O Ru O O Ru O O Ru O O Ru O O Ru O O Ru O", "positions_A": "2.77 4.20 46.31; 3.74 1.02 46.31; 3.99 5.57 45.05; 2.52 2.39 45.05; 0.45 3.32 45.10; 1.72 0.14 45.10; 3.78 1.06 43.74; 2.73 4.24 43.74; 0.53 5.33 42.92; 1.64 2.14 42.92; 0.28 0.83 41.62; 1.89 4.02 41.62; 3.97 3.05 41.61; 2.54 6.23 41.61; 1.67 2.12 40.35; 0.50 5.31 40.35; 2.67 4.24 39.48; 3.84 1.06 39.48; 4.06 5.53 38.21; 2.45 2.35 38.21; 0.37 3.32 38.21; 1.80 0.14 38.21; 3.83 1.05 36.93; 2.68 4.24 36.93; 0.51 5.31 36.06; 1.66 2.13 36.06; 0.27 0.83 34.79; 1.89 4.02 34.79; 3.97 3.04 34.79; 2.54 6.23 34.79; 1.66 2.13 33.51; 0.51 5.31 33.51; 2.68 4.24 32.65; 3.83 1.06 32.65; 4.06 5.53 31.37; 2.44 2.35 31.37; 0.37 3.32 31.37; 1.80 0.14 31.37; 3.83 1.06 30.09; 2.68 4.24 30.09; 0.51 5.31 29.22; 1.66 2.13 29.22; 0.27 0.83 27.95; 1.89 4.02 27.95; 3.97 3.05 27.95; 2.54 6.23 27.95; 1.65 2.13 26.66; 0.52 5.31 26.66; 2.69 4.24 25.82; 3.82 1.05 25.82; 4.07 5.53 24.52; 2.44 2.36 24.53; 0.37 3.33 24.52; 1.80 0.15 24.51; 3.88 1.09 23.31; 2.64 4.26 23.29; 0.49 5.32 22.34; 1.71 2.14 22.31; 0.24 0.89 21.17; 1.96 4.07 21.08; 3.91 3.06 21.32; 2.61 6.22 21.31; 1.17 2.43 19.63; 0.89 5.60 19.72; 1.17 5.73 6.00; 1.75 0.96 6.89; 2.70 5.74 7.73; 0.51 0.96 8.30; 4.00 5.74 9.14; 3.14 0.96 9.99; 0.96 5.74 10.56; 1.82 0.96 11.41; 2.69 5.74 12.24; 0.51 0.96 12.82; 3.99 5.74 13.65; 3.13 0.96 14.50; 0.97 5.74 15.06; 1.83 0.96 15.91; 2.67 5.74 16.75; 0.50 0.94 17.31; 3.93 5.71 18.12; 3.37 0.97 19.10; 1.17 2.55 6.00; 1.75 4.14 6.89; 2.70 2.55 7.73; 0.51 4.15 8.30; 4.00 2.55 9.14; 3.14 4.15 9.99; 0.96 2.55 10.56; 1.82 4.15 11.41; 2.69 2.55 12.24; 0.51 4.15 12.82; 3.99 2.55 13.65; 3.13 4.15 14.50; 0.97 2.56 15.07; 1.83 4.15 15.91; 2.67 2.55 16.78; 0.50 4.14 17.31; 3.97 2.55 18.14; 3.16 4.14 19.04"}, "run_times": ["structure search with the learned potential PET-MAD and D3 (100 atoms): 185 s on 16 vCPUs (AMD EPYC).", "r²SCAN+rVV10 relaxation of the stack in our DFT code (100 atoms): 256 s on 16 vCPUs (AMD EPYC).", "r²SCAN+rVV10 gating of the stack with frozen ions in our DFT code (100 atoms): 427 s on 16 vCPUs (AMD EPYC).", "r²SCAN+rVV10 gating of the stack with relaxed ions in our DFT code (100 atoms): 784 s on 32 vCPUs (AMD EPYC).", "r²SCAN+rVV10 dielectric response of the bulk crystal in our DFT code (16 atoms): 50 s on 16 vCPUs (AMD EPYC)."]}